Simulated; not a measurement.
{"formula": "Cs2RbInAs2", "space_group": "Ibam", "property": "electric field gradients and quadrupole couplings", "method": {"name": "r²SCAN+rVV10", "program": "dft", "known_error": "In our tests on 74 crystals, 83 quadrupole couplings of various elements lay typically 10% from the measured ones, and within 25% four times in five, though small ones can be far off."}, "notes": ["The gradients are for atoms at rest. Vzz is the tensor's principal value of largest size. A coupling is the size of eQVzz/h, for the isotope's tabulated quadrupole moment Q (Stone, IAEA, INDC(NDS)-0833, 2021).", "Spin–orbit coupling is left out, which can move the gradients at and beside In. In our tests it moved some heavy elements' by next to nothing, and Bi's in Bi₂Se₃ by over half."], "caution": "The crystal's structure or ground state is in some doubt; see the notes after the results.", "structure": {"cell": {"a": 7.954, "b": 15.936, "c": 7.111}, "sites": [["Cs", "8j", 0.235, 0.3235, 0], ["Rb", "4a", 0, 0, 0.25], ["In", "4b", 0.5, 0, 0.25], ["As", "8j", 0.1836, 0.593, 0]], "relaxed_in": "r²SCAN+rVV10", "starting_structure": "a calculated one from the Alexandria database"}, "values": {"sites": {"Cs": {"Vzz_1e21_V_per_m2": -9.83, "asymmetry": 0.68, "isotope": "133Cs", "quadrupole_coupling_size_MHz": 0.815, "highest_NQR_line_MHz": 0.166}, "Rb": {"Vzz_1e21_V_per_m2": -8.49, "asymmetry": 0.29, "isotope": "87Rb", "quadrupole_coupling_size_MHz": 27.4, "highest_NQR_line_MHz": 13.9}, "In": {"Vzz_1e21_V_per_m2": 0.59, "asymmetry": 0.44, "isotope": "115In", "quadrupole_coupling_size_MHz": 11.0, "highest_NQR_line_MHz": 1.81}, "As": {"Vzz_1e21_V_per_m2": -16.4, "asymmetry": 0.07, "Vzz_axis": "at 88° to its shortest bond (to In)", "isotope": "75As", "quadrupole_coupling_size_MHz": 123, "highest_NQR_line_MHz": 61.7}}}, "ground_state": {"method": "r²SCAN+rVV10", "program": "dft", "energy_above_hull_meV_per_atom": 0, "magnetic_order": "none"}, "notes_on_the_results": {"notes": ["Among the atoms of As, Vzz lies along 2 different directions.", "By Löwdin's projections, As's p orbital along the axis of Vzz holds 1.54 electrons, and the two across it 1.24 each on average. These counts move charge from anions to cations, so they compare only between sites with like neighbours, and to about 0.03 electron. In our tests such counts followed large changes of a gradient, but not always those of about 10%.", "The remaining notes are on the crystal's structure and ground state.", "At its size, the gap in r²SCAN+rVV10 is typically 20 to 40% too narrow, by our tests, and can be under half the real one."]}, "run_times": {"this_property": ["r²SCAN+rVV10 single point with electric field gradients (12 atoms, 96 k-points): 56 s on 4 vCPUs (Intel Xeon).", "r²SCAN+rVV10 single point (12 atoms, 96 k-points): 68 s on 4 vCPUs (Intel Xeon).", "Together these used 8.3 vCPU-minutes."]}}